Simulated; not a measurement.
{"reaction": "[CrCl₂(H₂O)₄]⁺ + e⁻ ⇌ [CrCl₂(H₂O)₃] + H₂O", "what": "Reduction of Cr(III) with 2 × chloride, at a net charge of +1, to Cr(II), with no proton", "ligand": {"name": "chloride", "as_a_neutral_molecule": "HCl", "SMILES_without_its_movable_protons,_and_with_its_donors_numbered": "[Cl-:1]"}, "about": "An equilibrium in water at 25 °C and infinite dilution, of the sort that decides what wet etches, cleans and polishes dissolve and keep in solution. A complex here has one central atom, and is given in its lowest form found, with whatever number of bound waters that has. Ions and ligands are crossed to fill series, so many of these species would really precipitate, polymerise or react further, or form too slowly to be seen, and none of that is considered.", "series": ["Reduction of M(III) with 2 × chloride, at a net charge of +1, to M(II), with no proton", "Reduction of Cr(III) with 2 × L, at a net charge of +1, to Cr(II), with no proton", "Reduction of Cr(III) with n × chloride, at a net charge of +3 − n, to Cr(II), with no proton", "Reduction of Cr(III) with 2 × chloride, at a net charge of q, to Cr(II), with no proton"], "method": {"solvent": "There are two models of the water, both inside a continuum. The fuller one gives each solute 12 explicit outer waters, beyond any that are bound to its centre. The other has no outer waters. The continuum has no hydrogen bonds, and hydrates small or highly charged ions too weakly, so without outer waters a reaction that neutralises charge is often too favourable by many powers of ten.", "structures": "The learned potential OrbMol-v2, with a cheap continuum and corrections from DFT, searched the number of bound waters, the donors, the protons' places, the shape and the conformation. The lowest forms were then relaxed in B3LYP-D4 by PySCF, in C-PCM water with SMD's radii, with def2-SVP on H to F, def2-TZVP on heavier atoms (less the main groups' f functions), and diffuse functions on N, chalcogens and halogens. They were ranked by their free energy in ωB97M-V, the main method, less 8 kJ/mol for each bound water, which is our estimate of its gain from outer waters. The lowest was given outer waters, as were any close second and any likely form with one or two more bound waters, which may last only among outer ones. The lowest of those was then taken, by that method and the potential's vibrations, or by DFT's own where those were in doubt. It's used in every method. The model with no outer waters uses the form from which that cluster was begun, which needn't be its own lowest. Except under its clusters, a species is described below as it is with no outer waters.", "outer_waters": "The learned potential searched about 250 arrangements of the outer waters on that form, and B3LYP-D4 relaxed the whole of the likeliest cluster in which the solute keeps its protons and ligands. Its vibrations are from one-sided differences of DFT's forces, less the potential's estimate of their anharmonic error. A solute X has the chemical potential of X(H₂O)₁₂, less that of (H₂O)₁₂ at a twelfth of the liquid's concentration. One minimum so stands for the liquid's many arrangements. Bound waters may come off as it relaxes, which leaves more than 12 outer ones, and those further ones are subtracted at water's own chemical potential. The solute's conformation isn't searched again among the waters, so it may keep an inner hydrogen bond that they would really open. A free ligand, or an ion with only water's ligands, usually has the mean of two or three independent searches. Any CCSD(T) value with outer waters is ωB97M-V's, plus what CCSD(T) changes in the reaction without them, in which each proton is for this counted as H₃O⁺ less H₂O. There is none if a species has another form among the waters.", "free_energies": "All methods share the terms for nuclear motion: a rigid rotor with B3LYP-D4's unscaled harmonic vibrations, from differences of its forces, with Grimme's free-rotor entropy for modes under about 100 cm⁻¹. Small imaginary wavenumbers, which waters' nearly free turns often give, count as real. The terms include the spin's multiplicity and the symmetry number, which for a complex and its clusters is that of its donors on the nearest ideal polyhedron, halved if it's chiral and its ligand isn't. A linear complex has the whole molecule's, if that is larger. Other forms, conformers and orbital degeneracy aren't counted. Solutes are at 1 mol/L, and water is the pure liquid.", "stand_ins": "So it searched again, with a closed-shell element standing in for the centre, for the outer waters of [CrCl₂(H₂O)₃]. DFT relaxed both results with the real element, and the second was taken if it was clearly lower or a new form.", "energies": "Final energies are single points by PySCF, in the def2-TZVPD basis with density fitting, in SMD's continuum of water at 25 °C, with SMD18's radii for Br and I and at least 2 Å for each metal. Elements past Kr have def2's scalar-relativistic core potentials, and there is no other relativity, no spin–orbit coupling and no counterpoise correction. The second continuum is C-PCM, with 1.2 times the van der Waals radii (1.32 Å for H, and at least 2.4 Å for metals) and no surface tensions. The values in a vacuum are on the same structures. There most ions with two or more negative charges don't bind their last electrons, which only the basis holds in. Open shells are unrestricted. Several fillings of the centre's open shell were tried where its levels lie close.", "water": "With outer waters, a water molecule's chemical potential is the step from (H₂O)₁₂ to (H₂O)₁₃, by the means of about 16 searches of each. Without them, it's that of one molecule in the continuum, at 55.34 mol/L.", "protons": "With outer waters, the proton's chemical potential is calculated, as the step from (H₂O)₁₂ to H⁺(H₂O)₁₂. Without them it isn't calculated: its hydration free energy is −1112.5 kJ/mol, which Tissandier and colleagues derived from measurements (as given by Kelly, Cramer and Truhlar, J. Phys. Chem. B 111, 408).", "electrons": "The electron is at the standard hydrogen electrode, with H₂ gas at 1 bar calculated in the same method.", "properties": "Charges, spins and Wiberg's bond orders are of ωB97M-V's orbitals in SMD, in intrinsic atomic orbitals that are built on the free atoms' Hartree–Fock orbitals. The frontier levels are that calculation's too, where the lowest empty one is often a diffuse state, and the dipole is about the centre of mass.", "tests": "Of 464 species that were searched again with twice the starts, 13 came out over 14 kJ/mol lower with outer waters, which is 2.5 powers of ten in a constant, and 13 as much higher. The largest fall was 25 kJ/mol. Of 925 searches of outer waters on ions that had several, 1 ended over 25 kJ/mol above their middle one, or the lower of two. Such a stray is left out, but wouldn't be noticed in a complex with a ligand, which nearly always has only one. In 189 reactions with no outer waters, ωB97M-V/def2-QZVPPD was 2.9 kJ/mol from the main method on average (4.2% of their free energies' mean size). In 189 reactions with no outer waters, ωB97M-V by Psi4 was 0.9 kJ/mol from the main method on average (1.3% of their free energies' mean size).", "runs": "The runs below include those on rival forms, whose warnings needn't apply to the forms that are used."}, "results": [{"model": "with 12 outer waters", "equation": "[CrCl₂(H₂O)₄]⁺ + e⁻ ⇌ [CrCl₂(H₂O)₃] + H₂O", "known_error": "Against 76 potentials that were measured, or follow from measured constants, ωB97M-V's values with 12 outer waters were 0.20 V off on average (34% of their mean size), with a mean error of +0.12. The other methods' average misses were: PBE0-D3(BJ) 0.19, r²SCAN-D4 0.31, CCSD(T) 0.08 (on 12). Between like-charged cases that differ only in the ion or the ligand, the 104 changes were off by 35% of their measured mean size, and 96% of the 83 of 0.2 V or more had the right sign. Within one oxidation state, the 46 changes were off by 14% of their measured mean size, and 100% of the 35 of 0.2 V or more had the right sign. The check of ωB97M-V, whose marks were 0.3 V, 50% and 85%, was passed. For the 4 with this case's charges, the mean error was +0.19. For the 4 with this ion, the mean error was −0.08. For the 6 with this ligand, the mean error was +0.02, with a standard deviation of 0.19.", "scatter": "Independent searches of one solute's outer waters scatter by about 6 kJ/mol, which here is a standard deviation of about 0.08 in the value.", "standard potential against the hydrogen electrode, in V": {"ωB97M-V": -0.35, "PBE0-D3(BJ)": -0.26, "r²SCAN-D4": -0.77}, "agreement": "The 3 methods agree in sign, and span 0.51, or 146% of ωB97M-V's value. They share the structures and the model of the water, whose errors aren't in that spread."}, {"model": "with no outer waters", "equation": "[CrCl₂(H₂O)₄]⁺ + e⁻ ⇌ [CrCl₂(H₂O)₃] + H₂O", "known_error": "Against 76 potentials that were measured, or follow from measured constants, ωB97M-V's values with no outer waters were 0.47 V off on average (83% of their mean size), with a mean error of +0.43. The other methods' average misses were: PBE0-D3(BJ) 0.36, r²SCAN-D4 0.27, LC-ωPBE-D3(BJ) 0.44, CCSD(T) 0.29 (on 12). Between like-charged cases that differ only in the ion or the ligand, the 104 changes were off by 29% of their measured mean size, and 99% of the 83 of 0.2 V or more had the right sign. Within one oxidation state, the 46 changes were off by 18% of their measured mean size, and 100% of the 35 of 0.2 V or more had the right sign. The check of ωB97M-V, whose marks were 0.3 V, 50% and 85%, was missed. For the 4 with this case's charges, the mean error was +0.48. For the 4 with this ion, the mean error was +0.47. For the 6 with this ligand, the mean error was +0.51, with a standard deviation of 0.38.", "standard potential against the hydrogen electrode, in V": {"ωB97M-V": 0.19, "PBE0-D3(BJ)": 0.0, "r²SCAN-D4": -0.46, "LC-ωPBE-D3(BJ)": 0.12}, "agreement": "The 4 methods differ in sign, and span 0.65, or 342% of ωB97M-V's value. They share the structures and the model of the water, whose errors aren't in that spread.", "in_another_continuum": {"ωB97M-V in C-PCM": 0.38}}], "free_energy's_parts_kJ_per_mol, with H₂ as the reductant": {"ωB97M-V energy in a vacuum": 972.2, "ωB97M-V SMD solvation": 188.2, "the protons' cited hydration": -1112.5, "B3LYP-D4 nuclear motion, with spin and symmetry": -66.1, "total with no outer waters": -18.2, "ωB97M-V change to the model with outer waters": 52.4, "total with 12 outer waters": 34.1}, "species": [{"species": "[CrCl₂(H₂O)₄]⁺", "spin": "quartet", "spins_tried": ["quartet"], "ωB97M-V_⟨S²⟩": 3.774, "coordination_number": 6, "shape": "octahedral", "opposite_each_other": ["Cl and Cl", "H₂O and H₂O", "H₂O and H₂O"], "bonds_to_the_centre": [{"donor": "Cl", "B3LYP-D4_lengths_Å": [2.305, 2.306], "ωB97M-V_bond_orders": [0.56, 0.56]}, {"donor": "H₂O", "B3LYP-D4_lengths_Å": [2.029, 2.031, 2.031, 2.034], "ωB97M-V_bond_orders": [0.34, 0.34, 0.33, 0.33]}], "ωB97M-V_charges_e": {"Cr": 1.42, "Cl, on average": -0.59, "H₂O, on average": 0.19}, "ωB97M-V_spin_on_the_centre": 2.93, "most_positive_proton": {"on": "O", "ωB97M-V_charge_e": 0.446, "B3LYP-D4_bond_length_Å": 0.974}, "ωB97M-V_levels_eV": {"highest filled": -10.421, "lowest empty": -0.655}, "ωB97M-V_dipole_D": 3.34, "ωB97M-V_SMD_solvation_energy_kJ_per_mol": -340.3, "B3LYP-D4_zero_point_energy_kJ_per_mol": 270.8, "symmetry_number": 8, "searched": {"relaxations by the learned potential": 264, "constitutions ranked by DFT": 7, "forms that DFT began to relax": 6}, "B3LYP-D4_harmonic_wavenumbers_cm⁻¹": "56 91 116 118 129 150 156 166 172 191 196 205 211 275 353 360 406 420 429 459 499 508 510 672 690 692 740 1577 1578 1581 1585 3708 3710 3712 3716 3781 3782 3784 3785", "B3LYP-D4_atoms_Å": "Cr 0.000 0.000 0.000; Cl 0.367 -2.104 -0.866; Cl -0.381 2.105 0.859; O -1.929 -0.083 -0.639; O 1.924 0.081 0.637; O -0.565 -0.818 1.771; O 0.499 0.829 -1.786; H -2.563 0.490 -0.172; H 2.328 0.964 0.714; H -0.447 -0.259 2.559; H 1.090 0.312 -2.362; H -2.334 -0.968 -0.673; H 0.857 1.734 -1.763; H -0.191 -1.689 1.993; H 2.569 -0.476 0.164", "its_clusters_with_outer_waters": [{"hydrogen_bonds_given_to_the_outer_waters": 8, "hydrogen_bonds_taken_from_them": 4, "ωB97M-V_charge_on_them_e": 0.59, "B3LYP-D4_bonds_to_the_centre_Å": {"Cl": [2.368, 2.37], "H₂O": [1.98, 2.001, 2.012, 2.026]}, "ωB97M-V_chemical_potential_less_that_with_no_outer_waters_kJ_per_mol": -53.7}], "the_first_cluster's_B3LYP-D4_atoms_Å": "Cr 0.000 0.000 0.000; Cl 0.331 -2.212 -0.785; Cl -0.246 2.228 0.764; O -1.990 -0.206 -0.052; O 2.006 0.275 0.082; O -0.026 -0.659 1.867; O -0.060 0.605 -1.918; H -2.449 -0.327 0.838; H 2.319 0.934 0.756; H 0.653 -0.306 2.517; H 0.667 0.233 -2.491; H -2.352 -0.885 -0.685; H -0.129 1.581 -2.112; H -0.061 -1.637 2.032; H 2.543 -0.549 0.235; O -0.669 0.470 5.117; H -0.759 0.586 6.074; H -1.082 -0.406 4.910; O -3.217 -0.372 2.281; H -2.972 0.508 2.657; H -2.796 -1.003 2.906; O 1.661 0.170 3.697; H 2.078 0.966 3.304; H 0.962 0.449 4.331; O 1.849 -0.586 -3.358; H 2.730 -0.220 -3.177; H 1.846 -1.447 -2.906; O 2.849 2.014 1.996; H 3.800 2.200 2.044; H 2.421 2.878 1.882; O -2.200 1.985 3.342; H -1.586 2.143 2.599; H -1.647 1.538 4.024; O -1.847 -1.874 4.246; H -2.325 -2.435 4.876; H -1.181 -2.458 3.814; O 2.654 -2.421 3.262; H 2.397 -1.506 3.511; H 2.970 -2.335 2.338; O 3.278 -2.056 0.532; H 2.673 -2.630 0.028; H 4.159 -2.209 0.154; O -0.339 3.229 -2.340; H 0.417 3.650 -2.779; H -0.283 3.519 -1.412; O 0.094 -3.167 2.796; H 1.060 -3.047 3.001; H 0.023 -3.947 2.226; O -2.802 -2.078 -1.787; H -1.931 -2.478 -1.955; H -3.075 -1.709 -2.643"}, {"species": "[CrCl₂(H₂O)₃]", "spin": "quintet", "spins_tried": ["quintet"], "ωB97M-V_⟨S²⟩": 6.01, "coordination_number": 5, "shape": "square pyramidal", "opposite_each_other": ["Cl and Cl", "H₂O and H₂O"], "bonds_to_the_centre": [{"donor": "Cl", "B3LYP-D4_lengths_Å": [2.375, 2.376], "ωB97M-V_bond_orders": [0.42, 0.42]}, {"donor": "H₂O", "B3LYP-D4_lengths_Å": [2.085, 2.085, 2.395], "ωB97M-V_bond_orders": [0.26, 0.26, 0.11]}], "ωB97M-V_charges_e": {"Cr": 1.13, "Cl, on average": -0.73, "H₂O, on average": 0.11}, "ωB97M-V_spin_on_the_centre": 3.89, "most_positive_proton": {"on": "O", "ωB97M-V_charge_e": 0.436, "B3LYP-D4_bond_length_Å": 0.972}, "ωB97M-V_levels_eV": {"highest filled": -8.392, "lowest empty": 0.399}, "ωB97M-V_dipole_D": 7.25, "ωB97M-V_SMD_solvation_energy_kJ_per_mol": -121.4, "B3LYP-D4_zero_point_energy_kJ_per_mol": 196.7, "symmetry_number": 2, "searched": {"relaxations by the learned potential": 132, "constitutions ranked by DFT": 8, "forms that DFT began to relax": 6}, "other_forms": [{"form": "[CrCl₂(H₂O)₄]", "spin": "quintet", "shape": "octahedral", "donors": {"Cl": 2, "H₂O": 4}, "free_energy_above_it_with_no_outer_waters_kJ_per_mol": {"ωB97M-V": 9.3, "PBE0-D3(BJ)": 13.2, "r²SCAN-D4": 12.8, "LC-ωPBE-D3(BJ)": 13.9}}, {"form": "[CrCl₂(H₂O)₂]", "spin": "quintet", "shape": "square planar", "donors": {"Cl": 2, "H₂O": 2}, "free_energy_above_it_with_no_outer_waters_kJ_per_mol": {"ωB97M-V": 5.3, "PBE0-D3(BJ)": -0.3, "r²SCAN-D4": 2.5, "LC-ωPBE-D3(BJ)": 0.2}}], "B3LYP-D4_harmonic_wavenumbers_cm⁻¹": "62 68 79 106 113 125 134 161 185 195 210 234 310 320 332 368 392 413 422 602 638 1569 1570 1572 3737 3740 3758 3815 3816 3836", "B3LYP-D4_atoms_Å": "Cr 0.000 0.000 0.000; Cl 1.349 -1.822 0.707; Cl -0.976 2.051 -0.697; O -2.050 -1.239 -0.052; O -0.219 0.598 1.985; O 0.444 -0.451 -1.986; H -0.159 -0.112 -2.669; H -0.226 -0.092 2.669; H -2.837 -0.703 0.135; H -0.958 1.195 2.189; H 0.615 -1.381 -2.208; H -2.095 -1.973 0.581", "forms_compared_with_outer_waters": {"about": "Each is from its own search, and as DFT left it. Their free energies are by ωB97M-V and the learned potential's vibrations, and are unsure by about 10 kJ/mol. ", "forms": [{"form": "[CrCl₂(H₂O)₃]", "spin": "quintet", "shape": "square pyramidal", "donors": {"Cl": 2, "H₂O": 3}, "free_energy_kJ_per_mol": 0}, {"form": "[CrCl₂(H₂O)₄]", "spin": "quintet", "shape": "octahedral", "donors": {"Cl": 2, "H₂O": 4}, "free_energy_kJ_per_mol": 4}]}, "its_clusters_with_outer_waters": [{"hydrogen_bonds_given_to_the_outer_waters": 6, "hydrogen_bonds_taken_from_them": 5, "ωB97M-V_charge_on_them_e": 0.19, "B3LYP-D4_bonds_to_the_centre_Å": {"Cl": [2.43, 2.436], "H₂O": [2.058, 2.06, 2.374]}, "ωB97M-V_chemical_potential_less_that_with_no_outer_waters_kJ_per_mol": -17.4}], "the_first_cluster's_B3LYP-D4_atoms_Å": "Cr 0.000 0.000 0.000; Cl 1.159 -2.084 0.497; Cl -0.516 2.371 -0.145; O -1.969 -0.759 -1.087; O -0.954 -0.138 1.821; O 1.031 0.139 -1.775; H 0.599 0.708 -2.463; H -1.350 -1.035 1.996; H -2.700 -0.235 -0.686; H -1.687 0.499 2.032; H 1.279 -0.719 -2.205; H -2.117 -1.704 -0.884; O -4.735 1.625 -2.776; H -5.551 1.117 -2.898; H -4.027 1.086 -3.206; O -3.562 1.332 -0.295; H -2.731 1.839 -0.398; H -4.077 1.497 -1.122; O -0.688 -3.254 -3.395; H -1.233 -3.079 -2.608; H -0.966 -2.600 -4.079; O -2.147 -2.539 2.197; H -3.093 -2.400 2.358; H -2.095 -2.937 1.299; O -1.231 -1.390 -5.360; H -0.432 -0.809 -5.493; H -1.515 -1.671 -6.243; O 3.145 -0.932 -4.573; H 3.553 -1.537 -5.211; H 2.744 -1.513 -3.886; O -0.324 1.856 -3.398; H -0.442 2.428 -2.618; H -1.179 1.358 -3.480; O 0.869 0.307 -5.527; H 1.702 -0.121 -5.210; H 0.636 0.952 -4.833; O -3.102 1.421 2.414; H -3.698 0.912 2.984; H -3.522 1.409 1.525; O -1.584 -3.416 -0.404; H -1.674 -4.359 -0.609; H -0.631 -3.264 -0.228; O 1.739 -2.325 -2.672; H 1.858 -2.588 -1.741; H 0.866 -2.717 -2.947; O -2.513 0.245 -3.575; H -2.208 -0.354 -4.296; H -2.308 -0.234 -2.737"}], "run_times": ["a search by a learned potential (OrbMol-v2, with a cheap continuum), with single points by B3LYP-D4 in C-PCM water in PySCF, 2 runs (3 to 15 atoms): 18 to 88 s each on 8 vCPUs (AMD EPYC, Intel Xeon).", "relaxation of the likeliest forms by B3LYP-D4 in C-PCM water, in PySCF, 2 runs (15 atoms): 350 to 367 s each on 8 vCPUs (AMD EPYC, Intel Xeon).", "a search by a learned potential (OrbMol-v2, with a cheap continuum), with single points and forces by B3LYP-D4 in C-PCM water in PySCF, 2 runs (15 atoms): 166 to 180 s each on 8 vCPUs (AMD EPYC).", "relaxation of the likeliest forms by B3LYP-D4 in C-PCM water, in PySCF (3 atoms): 17 s on 4 vCPUs (AMD EPYC).", "vibrations by B3LYP-D4 in C-PCM water, in PySCF, 3 runs (2 to 9 atoms): 5 to 206 s each on 4 vCPUs (AMD EPYC).", "def2-TZVPD single points in PySCF, in four functionals in SMD water, and in ωB97M-V also in C-PCM and a vacuum, 10 runs (2 to 15 atoms): 5 to 399 s each on 4 vCPUs (AMD EPYC, Intel Xeon).", "vibrations by B3LYP-D4 in C-PCM water, in PySCF, 3 runs (12 to 15 atoms): 125 to 315 s each on 16 vCPUs (AMD EPYC).", "a search of outer waters by a learned potential (OrbMol-v2, with a cheap continuum), 3 runs (48 to 51 atoms): 506 to 674 s each on 32 vCPUs (AMD EPYC, Intel Xeon).", "relaxation with outer waters by B3LYP-D4 in C-PCM water, in PySCF, 5 runs (48 to 51 atoms): 1,019 to 2,871 s each on 16 vCPUs (AMD EPYC, Intel Xeon).", "vibrations with outer waters by B3LYP-D4 in C-PCM water, in PySCF, 6 runs (48 to 51 atoms): 1,219 to 1,828 s each on 32 vCPUs (AMD EPYC, Intel Xeon).", "def2-TZVPD single points in PySCF, in three functionals in SMD water, 3 runs (48 to 51 atoms): 1,310 to 1,715 s each on 16 vCPUs (AMD EPYC, Intel Xeon).", "a search of outer waters by a learned potential (OrbMol-v2, with a cheap continuum), with a closed-shell stand-in for the centre, 2 runs (48 to 51 atoms): 985 to 1,033 s each on 32 vCPUs (AMD EPYC).", "relaxation by B3LYP-D4 in C-PCM water, in PySCF (2 atoms): 17 s on 4 vCPUs (AMD EPYC)."]}